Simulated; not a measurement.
{"formula": "NaTlSnF6", "space_group": "P312", "property": "band gap", "method": {"name": "HSE06, without phonons or spin–orbit coupling, but for the values that name the coupling", "program": "dft"}, "notes": ["HSE06's band edges were sought on its k-mesh, at points where the ground state's bands lie at or near their edges, and where its own levels pointed to a narrower gap. So a place that symmetry doesn't fix is usually taken from those bands, and is only rough.", "The change that spin–orbit coupling makes to the gap is from HSE06 made self-consistent with it.", "In our tests on five halides of Tl or Pb, HSE06's gap with the coupling was 0.4 to 1.0 eV narrower than the measured one.", "Coordinates of k are in the reciprocal axes of the conventional cell."], "values": {"band_gap_eV": 5.51, "gap_type": "indirect", "valence_top_at": "near k = (0.34, 0.33, 0.19)", "conduction_bottom_at": "A", "least_direct_gap_eV": 5.7, "least_direct_gap_at": "A", "band_gap_with_spin_orbit_eV": 5.43, "least_direct_gap_with_spin_orbit_eV": 5.62}, "structure": {"cell": {"a": 5.799, "c": 5.713}, "sites": [["Na", "1a", 0, 0, 0], ["Tl", "1d", "1/3", "2/3", 0.5], ["Sn", "1e", "2/3", "1/3", 0], ["F", "6l", 0.3745, 0.0621, 0.8054]], "relaxed_in": "r²SCAN", "starting_structure": "a calculated one from the Alexandria database"}, "ground_state": {"method": "r²SCAN", "program": "dft", "energy_above_hull_meV_per_atom": 23, "band_gap_eV": 4.76, "band_gap_with_spin_orbit_eV": 4.68, "magnetic_order": "none"}, "notes_on_the_results": {"on_the_method": {"known_error": "In our tests on ten ionic halides to which it gave 4 to 6 eV, HSE06 was 1.1 to 2.6 eV narrower than the measured band gap."}}, "run_times": {"this_property": ["HSE06 single point with band energies, 2 runs (9 atoms): 9 s (3×3×3 k-mesh, bands at 2 k-points) and 20 s (4×4×4 k-mesh, bands at 3 k-points) on 16 vCPUs (AMD EPYC).", "HSE06+SOC single point with band energies (9 atoms, 3×3×3 k-mesh, bands at 2 k-points): 49 s on 16 vCPUs (AMD EPYC).", "Together these used 21 vCPU-minutes."]}}